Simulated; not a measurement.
{"formula": "GaAlSe3", "space_group": "Cc", "property": "surface energy and band edges", "of": {"face": "(0 0 1)", "terminations": ["GaAl, with 2 Se at 0.72 Å beneath it as cut", "Se, with 2 Se at 0.16 Å beneath it as cut"]}, "method": {"name": "r²SCAN+rVV10 on a slab", "program": "dft"}, "notes": ["The cut breaks 2.6 Al–Se (2.43 Å) and 2.6 Ga–Se (2.45 Å) bonds per nm², for the two new faces together.", "The slab's two sides differ, so its energy and stress are their means, and any pair of numbers is in the order of the terminations.", "The slab is bare and stoichiometric. A learned potential (PET-OMat) chose its cut.", "The remaining notes are on the crystal's structure and ground state.", "The gap in r²SCAN+rVV10 is typically 20 to 30% too narrow, by our tests."], "caution": "Some of these results are doubtful; see the notes after them.", "structure": {"cell": {"a": 6.671, "b": 11.716, "c": 6.65, "beta": 108.49}, "sites": [["Ga", "4a", 0, 0.2474, 0], ["Al", "4a", 0.0306, 0.4149, 0.5039], ["Se", "4a", 0.3705, 0.0779, 0.6206], ["Se", "4a", 0.3886, 0.2572, 0.1124], ["Se", "4a", 0.3965, 0.4163, 0.6419]], "relaxed_in": "r²SCAN+rVV10", "starting_structure": "a calculated one, made by putting other elements into a structure from the Materials Project or the Crystallography Open Database and relaxing it with the learned potential PET-OMat", "slab": {"atoms": 80, "thickness_A": 25.2, "surface_cell": {"a": 6.67, "b": 11.72, "gamma": 90.0}}}, "values": {"mean_surface_energy_J_per_m2": null, "ionisation_energy_eV": null, "electron_affinity_eV": null}, "ground_state": {"method": "r²SCAN+rVV10", "program": "dft", "energy_above_hull_meV_per_atom": 5, "magnetic_order": "none"}, "notes_on_the_results": {"notes": ["As cut, the slab has an electric field inside, from a polar cut or from charge that passes between its sides, and it wasn't relaxed. Another termination of this face needn't have one. Such a field tilts a slab's levels, and makes its energy depend on its thickness. So its figures are unreliable, and none is given as a value."], "on_the_method": {"known_error": "None applies, since it gives no value."}}, "run_times": {"this_property": ["The learned potential PET-OMat, first guess at the structure, which DFT may not use (10 atoms): 8 s on 4 vCPUs (Intel Xeon).", "The learned potential PET-OMat, screening and relaxations of candidate slabs, 4 runs (at most 128 atoms): from 44 s (1 face) to 6.3 min (15 faces) on 16 vCPUs (AMD EPYC), summing to 14 min.", "r²SCAN+rVV10 single point, 20 runs: from 15 s (40 atoms, 12 k-points, cell with vacuum) to 5.2 min (80 atoms, 45 k-points, cell with vacuum) on 16 vCPUs (AMD EPYC), summing to 27 min.", "r²SCAN+rVV10 single point, 6 runs: from 14 s (10 atoms, 64 k-points) to 28 s (30 atoms, 4 k-points, cell with vacuum) on 4 vCPUs (AMD EPYC), summing to 2.0 min.", "r²SCAN+rVV10 relaxation in a fixed cell, 7 runs (cell with vacuum): from 29 s (30 atoms, 9 k-points, 5 steps) to 2.4 min (40 atoms, 36 k-points, 6 steps) on 16 vCPUs (AMD EPYC), summing to 7.1 min.", "r²SCAN+rVV10 single point with band energies, 3 runs (40 atoms, bands at 20 k-points, cell with vacuum): from 53 s (12 k-points) to 2.1 min (81 k-points) on 16 vCPUs (AMD EPYC), summing to 4.3 min.", "r²SCAN+rVV10 single point with band energies, 2 runs (10 atoms, bands at 1 k-point): 10 s (30 k-points) and 11 s (36 k-points) on 4 vCPUs (AMD EPYC).", "HSE06 single point with band energies (10 atoms, 36 k-points, bands at 2 k-points): 21 s on 16 vCPUs (AMD EPYC).", "HSE06 single point, 3 runs (30 atoms, cell with vacuum): from 36 s (4 k-points) to 2.6 min (12 k-points) on 16 vCPUs (AMD EPYC), summing to 3.8 min.", "Together these used 15 vCPU-hours.", "These runs were for 7 cuts of its faces together."]}}